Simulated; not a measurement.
{"material": "P2₁3 CoSi(100) on I4/mcm Mo₅Si₃(100)", "family": "joints between two conductors", "design": {"substrate": "Mo5Si3", "film": "CoSi", "fit": 1}, "method": "One abrupt interface between two stoichiometric slabs in vacuum, at 0 K, with the film strained to the substrate. Indices are on the axes of each space group's standard setting. Each crystal was relaxed beforehand in r²SCAN+rVV10 in VASP. The learned potential PET-MAD ranked its faces and endings, and with D3 chose the arrangement, and but for magnetic metals and some other magnets set the film's thinning and inner displacements and each slab's far face, which DFT holds as they are. r²SCAN+rVV10 in our DFT code (PAW, 480 eV, dipole correction) relaxed up to 6 Å on each side of the interface, and the same atoms of each slab alone, for up to three pairs of endings. The values are those of the pair with the highest work of separation less the cost of its two cuts, which is the potential's less what the bare slabs gain in DFT.", "check_against_measurements": {"summary": "The works were compared with published values for 30 pairs. The 6 pairs of solid elements, whose values rest on estimated surface energies, were 0.27 J/m² off (root mean square), but the 24 of a metal on a carbide, nitride or boride, mostly measured as liquid drops and then raised by 28% (the median by which the solid metals' calculated surface energies exceed their liquids' measured surface tensions), were 1.3 J/m² too high on average, and their differences hardly beat predicting none (1.15 against 1.26 J/m²). The work functions of 41 faces, nearly all of elements, were 0.31 eV off, and 0.11 eV too low on average. Works between other compounds, and the distance, are unchecked. About a fifth of the library was added after this comparison: most of its magnets, ordered alloys and semimetals, every crystal of over 24 atoms, and those with Pr, Nd or a noble gas.", "properties": {"work of separation": {"bar": "missed, with an error in a change of 1.18 J/m², against a bar of 0.45 and 1.44 for predicting no change", "least_change_taken_as_resolved": "1.45 J/m²"}, "contact potential": {"bar": "missed, with an error in a change of 0.41 eV, against a bar of 0.30 and 0.82 for predicting no change", "least_change_taken_as_resolved": "0.45 eV"}}}, "warnings": ["Nothing tests how far the two crystals would react in time, or whether this interface could be grown. Other faces, endings or oxygen contents can give very different values."], "substrate": {"formula": "Mo5Si3", "space_group": "I4/mcm", "lattice_lengths_A": [9.634, 9.634, 4.892], "face": "(100)", "cells_in_the_ending": 1, "outer_planes_before_relaxing": "Mo₂, Mo₂Si₂ at 0.7 Å, Mo₂ at 1.5 Å, Si₂ at 2.4 Å", "on_the_relaxed_bare_face": "each element's outermost atom lies at a depth of 0.0 Å for Mo and 0.2 Å for Si", "bare_work_function_eV": 4.33}, "film": {"formula": "CoSi", "space_group": "P2_13", "lattice_lengths_A": [4.376, 4.376, 4.376], "face": "(100)", "cells_in_the_ending": 1, "outer_planes_before_relaxing": "CoSi, CoSi at 0.9 Å, CoSi at 2.2 Å", "on_the_relaxed_bare_face": "each element's outermost atom lies at a depth of 0.0 Å for Si and 0.0 Å for Co", "note": "The lattice lengths are the unstrained crystal's, and the bare levels the strained film's.", "bare_work_function_eV": 4.6}, "fit": "5 cells of CoSi(100) on 2 of Mo₅Si₃(100), with [02-1] along [010], in 94.3 Å² and 216 atoms; the film is strained by +0.0% and −1.6% in the plane and +0.8% along its normal", "values": {"work_of_separation_J_per_m2": 4.26, "shortest_distance_across_A": 2.29, "contact_potential_eV": 0.28}, "standard_errors": {}, "definitions": {"work_of_separation_J_per_m2": "The energy to part the interface into two relaxed slabs, with the film still strained.", "shortest_distance_across_A": "The shortest distance between an atom of the substrate and one of the film.", "contact_potential_eV": "The film's work function less the substrate's, on the bare faces that join."}, "search": ["the learned potential PET-MAD, with D3's dispersion, relaxed 30 placings of 3 pairs of endings, and has a work of separation of 4.62 J/m² for this one", "Mo₅Si₃ ends, before relaxing and in one cell of its face, in Mo₂, Mo₂Si₂ at 0.7 Å, Mo₂ at 1.5 Å, Si₂ at 2.4 Å", "CoSi ends, before relaxing and in one cell of its face, in CoSi, CoSi at 0.9 Å, CoSi at 2.2 Å", "CoSi is chiral, and the search may have laid it in either hand"], "other_endings": ["in the same DFT with Mo₅Si₃ ending in Si₂, Mo₂ at 0.5 Å, Mo₂ at 1.0 Å, Si₂ at 1.6 Å, which ranks 0.55 J/m² behind: contact potential +0.00 eV and work of separation 3.73 J/m², with a bare work function of 4.60 eV for Mo₅Si₃ and Co–Si nearest across (its joined cell's furthest atom, of Si, moved 0.61 Å)", "in the same DFT with Mo₅Si₃ ending in Mo₂, Si₂ at 1.0 Å, Mo₂ at 1.9 Å, Mo₂Si₂ at 2.7 Å, which ranks 1.20 J/m² behind: contact potential +0.43 eV and work of separation 2.83 J/m², with a bare work function of 4.18 eV for Mo₅Si₃ and Co–Mo nearest across (its joined cell's furthest atom, of Mo, moved 0.46 Å)"], "bonding": "shortest distance across 2.29 Å (Co–Si, the film's atom first); contacts within 1.17 times their covalent radii and 0.7 Å of both atoms' shortest: Co–Si 4.2 per nm² at 2.29–2.63 Å, Co–Mo 20.2 per nm² at 2.37–3.07 Å, Si–Mo 22.3 per nm² at 2.41–3.04 Å, Si–Si 2.1 per nm² at 2.44–2.51 Å", "structure": {"cell_A": [[0.0, 9.634, 0.0], [-9.784, 0.0, 0.0], [0.0, 0.0, 40.32]], "symbols": "Si Si Mo Mo Mo Mo Si Si Mo Mo Mo Mo Si Si Mo Mo Si Si Mo Mo Mo Mo Si Si Mo Mo Mo Mo Si Si Mo Mo Si Si Mo Mo Mo Mo Si Si Mo Mo Mo Mo Si Si Mo Mo Si Si Mo Mo Mo Mo Si Si Mo Mo Mo Mo Si Si Mo Mo Si Si Mo Mo Mo Mo Si Si Mo Mo Mo Mo Si Si Mo Mo Si Si Mo Mo Mo Mo Si Si Mo Mo Mo Mo Si Si Mo Mo Co Si Si Co Co Si Si Co Co Si Si Co Co Si Si Co Co Si Si Co Co Si Si Co Co Si Si Co Co Si Si Co Co Si Si Co Co Si Si Co Co Si Si Co Co Si Si Co Co Si Si Co Co Si Si Co Co Si Si Co Co Si Si Co Co Si Si Co Co Si Si Co Co Si Si Co Co Si Si Co Co Si Si Co Co Si Si Co Co Si Si Co Co Si Si Co Co Si Si Co Co Si Si Co Co Si Si Co Co Si Si Co Co Si Si Co Co Si Si Co", "substrate_atoms": 96, "positions_from_the_learned_potential_A": [[-2.46, 1.57, 6.85], [-4.89, 8.07, 6.84], [-2.44, 4.0, 7.55], [-4.89, 5.63, 7.55], [-0.0, 0.71, 7.95], [-2.45, 8.92, 7.95], [-9.78, 3.2, 8.32], [-2.45, 6.43, 8.33], [-9.78, 7.47, 9.32], [-2.44, 2.17, 9.32], [-1.22, 4.82, 10.03], [-3.67, 4.82, 10.03], [-1.22, 0.0, 10.05], [-3.67, 0.0, 10.05], [-4.89, 2.19, 10.76], [-2.44, 7.45, 10.76], [-4.89, 6.43, 11.66], [-2.45, 3.2, 11.66], [-4.89, 8.89, 12.18], [-2.45, 0.74, 12.18], [-2.45, 5.56, 12.68], [-0.0, 4.08, 12.68], [-2.45, 8.02, 13.23], [-0.0, 1.61, 13.23], [-2.45, 2.66, 14.1], [-0.0, 6.97, 14.1], [-3.67, 0.0, 14.84], [-1.22, 0.0, 14.84], [-3.67, 4.82, 14.84], [-1.22, 4.82, 14.84], [-2.45, 6.97, 15.54], [-4.9, 2.66, 15.57], [-2.45, 1.63, 16.44], [-4.9, 8.03, 16.51], [-2.44, 4.08, 16.96], [-4.91, 5.58, 17.01], [-9.74, 0.7, 17.47], [-2.47, 8.93, 17.49], [-0.03, 3.17, 17.93], [-2.41, 6.46, 17.94], [-9.78, 7.45, 18.94], [-2.5, 2.2, 18.88], [-1.22, 4.82, 19.62], [-3.62, 4.9, 19.55], [-1.22, 0.04, 19.54], [-3.65, 0.04, 19.7], [-4.86, 2.29, 20.26], [-2.33, 7.51, 20.22], [-7.35, 1.57, 6.85], [-9.78, 8.07, 6.84], [-7.33, 4.0, 7.55], [-9.78, 5.63, 7.55], [-4.9, 0.71, 7.95], [-7.34, 8.92, 7.95], [-4.88, 3.2, 8.32], [-7.34, 6.43, 8.33], [-4.89, 7.47, 9.32], [-7.33, 2.17, 9.32], [-6.11, 4.82, 10.03], [-8.56, 4.82, 10.03], [-6.12, 0.0, 10.05], [-8.56, 0.0, 10.05], [-9.78, 2.19, 10.76], [-7.34, 7.45, 10.76], [-9.78, 6.43, 11.66], [-7.34, 3.2, 11.66], [-9.78, 8.89, 12.18], [-7.34, 0.74, 12.18], [-7.34, 5.56, 12.68], [-4.89, 4.08, 12.68], [-7.34, 8.02, 13.23], [-4.89, 1.61, 13.23], [-7.34, 2.66, 14.1], [-4.89, 6.97, 14.1], [-8.56, 0.0, 14.84], [-6.12, 0.0, 14.84], [-8.56, 4.82, 14.84], [-6.12, 4.82, 14.84], [-7.33, 6.98, 15.58], [-9.78, 2.66, 15.53], [-7.33, 1.6, 16.48], [-9.78, 8.0, 16.45], [-7.32, 4.05, 16.99], [-0.02, 5.55, 16.97], [-4.91, 0.76, 17.52], [-7.35, 8.89, 17.55], [-4.94, 3.27, 17.99], [-7.26, 6.38, 18.01], [-4.87, 7.47, 19.02], [-7.32, 2.17, 18.95], [-6.11, 4.81, 19.84], [-8.57, 4.73, 19.5], [-6.08, 9.58, 19.74], [-8.55, 0.05, 19.78], [-0.13, 2.2, 20.18], [-7.53, 7.34, 20.27], [-1.68, 4.63, 33.41], [-9.76, 3.06, 33.48], [-9.54, 5.63, 32.84], [-1.91, 2.13, 32.58], [-0.32, 3.91, 31.3], [-0.11, 1.55, 31.32], [-2.31, 2.89, 30.5], [-8.01, 2.54, 30.41], [-1.72, 4.63, 29.16], [-9.77, 3.13, 29.12], [-9.52, 5.65, 28.3], [-1.87, 2.14, 28.25], [-0.32, 3.91, 26.96], [-0.1, 1.56, 26.92], [-2.29, 2.89, 26.11], [-8.01, 2.54, 26.04], [-1.7, 4.62, 24.8], [-9.77, 3.16, 24.67], [-9.58, 5.64, 23.86], [-1.86, 2.14, 23.85], [-0.42, 3.94, 22.43], [-0.11, 1.6, 22.56], [-2.41, 2.97, 21.47], [-7.89, 2.66, 21.67], [-7.55, 6.56, 33.41], [-5.85, 4.99, 33.48], [-5.62, 7.56, 32.84], [-7.78, 4.05, 32.58], [-6.19, 5.83, 31.3], [-5.98, 3.48, 31.32], [-8.18, 4.82, 30.5], [-4.1, 4.46, 30.41], [-7.59, 6.55, 29.16], [-5.85, 5.05, 29.12], [-5.61, 7.58, 28.3], [-7.74, 4.07, 28.25], [-6.19, 5.84, 26.96], [-5.97, 3.49, 26.92], [-8.18, 4.81, 26.11], [-4.08, 4.46, 26.06], [-7.59, 6.55, 24.8], [-5.82, 5.05, 24.73], [-5.54, 7.58, 23.94], [-7.75, 4.09, 23.9], [-6.18, 5.88, 22.64], [-6.0, 3.48, 22.54], [-8.07, 4.97, 21.85], [-4.19, 4.39, 21.84], [-9.51, 0.78, 33.41], [-7.81, 8.84, 33.48], [-7.58, 1.78, 32.84], [-9.73, 7.91, 32.58], [-8.15, 0.05, 31.3], [-7.93, 7.33, 31.32], [-0.35, 8.67, 30.5], [-6.05, 8.32, 30.41], [-9.54, 0.77, 29.16], [-7.81, 8.91, 29.12], [-7.56, 1.8, 28.3], [-9.7, 7.92, 28.25], [-8.15, 0.05, 26.96], [-7.93, 7.34, 26.92], [-0.35, 8.67, 26.1], [-6.04, 8.31, 26.06], [-9.53, 0.79, 24.76], [-7.8, 8.93, 24.73], [-7.58, 1.8, 23.88], [-9.7, 7.93, 23.88], [-8.24, 0.03, 22.43], [-7.92, 7.37, 22.68], [-0.35, 8.6, 21.66], [-5.96, 8.39, 21.81], [-5.6, 2.7, 33.41], [-3.89, 1.13, 33.48], [-3.66, 3.7, 32.84], [-5.82, 0.2, 32.58], [-4.23, 1.98, 31.3], [-4.02, 9.26, 31.32], [-6.23, 0.97, 30.5], [-2.14, 0.61, 30.41], [-5.63, 2.7, 29.16], [-3.9, 1.2, 29.12], [-3.65, 3.72, 28.3], [-5.79, 0.22, 28.25], [-4.24, 1.98, 26.96], [-4.02, 9.27, 26.92], [-6.22, 0.96, 26.13], [-2.11, 0.61, 26.06], [-5.64, 2.69, 24.81], [-3.88, 1.19, 24.77], [-3.6, 3.72, 23.94], [-5.8, 0.22, 23.94], [-4.22, 1.96, 22.71], [-4.0, 9.24, 22.53], [-6.24, 1.03, 21.89], [-2.18, 0.6, 21.55], [-3.64, 8.48, 33.41], [-1.94, 6.91, 33.48], [-1.71, 9.48, 32.84], [-3.86, 5.98, 32.58], [-2.28, 7.76, 31.3], [-2.06, 5.41, 31.32], [-4.27, 6.75, 30.5], [-0.18, 6.39, 30.41], [-3.67, 8.48, 29.16], [-1.94, 6.98, 29.12], [-1.69, 9.5, 28.3], [-3.83, 6.0, 28.25], [-2.28, 7.76, 26.96], [-2.06, 5.41, 26.92], [-4.25, 6.73, 26.11], [-0.16, 6.39, 26.05], [-3.65, 8.47, 24.82], [-1.93, 6.94, 24.73], [-1.69, 9.52, 23.9], [-3.8, 5.99, 23.85], [-2.29, 7.79, 22.67], [-2.17, 5.48, 22.12], [-4.42, 6.66, 21.48], [-0.08, 6.38, 21.56]], "relaxed_positions_A": [[-2.46, 1.57, 6.85], [-4.89, 8.07, 6.84], [-2.44, 4.0, 7.55], [-4.89, 5.63, 7.55], [-0.0, 0.71, 7.95], [-2.45, 8.92, 7.95], [-9.78, 3.2, 8.32], [-2.45, 6.43, 8.33], [-9.78, 7.47, 9.32], [-2.44, 2.17, 9.32], [-1.22, 4.82, 10.03], [-3.67, 4.82, 10.03], [-1.22, 0.0, 10.05], [-3.67, 0.0, 10.05], [-4.89, 2.19, 10.76], [-2.44, 7.45, 10.76], [-4.89, 6.43, 11.66], [-2.45, 3.2, 11.66], [-4.89, 8.89, 12.18], [-2.45, 0.74, 12.18], [-2.45, 5.56, 12.68], [0.0, 4.08, 12.68], [-2.45, 8.02, 13.23], [0.0, 1.61, 13.23], [-2.45, 2.66, 14.1], [0.0, 6.97, 14.1], [-3.67, 0.0, 14.84], [-1.22, 0.0, 14.84], [-3.67, 4.82, 14.84], [-1.22, 4.82, 14.84], [-2.46, 6.97, 15.54], [-4.9, 2.65, 15.57], [-2.44, 1.61, 16.45], [-4.89, 8.04, 16.5], [-2.45, 4.08, 16.96], [-4.91, 5.57, 17.01], [-9.74, 0.68, 17.5], [-2.47, 8.91, 17.5], [-0.07, 3.17, 17.93], [-2.39, 6.43, 17.95], [-9.76, 7.41, 18.94], [-2.49, 2.18, 18.91], [-1.2, 4.81, 19.66], [-3.61, 4.93, 19.6], [-1.21, 0.02, 19.55], [-3.65, 0.0, 19.71], [-4.85, 2.27, 20.27], [-2.34, 7.49, 20.21], [-7.35, 1.57, 6.85], [-9.78, 8.07, 6.84], [-7.33, 4.0, 7.55], [-9.78, 5.63, 7.55], [-4.9, 0.71, 7.95], [-7.34, 8.92, 7.95], [-4.88, 3.2, 8.32], [-7.34, 6.43, 8.33], [-4.89, 7.47, 9.32], [-7.33, 2.17, 9.32], [-6.11, 4.82, 10.03], [-8.56, 4.82, 10.03], [-6.12, 0.0, 10.05], [-8.56, 0.0, 10.05], [-9.78, 2.19, 10.76], [-7.34, 7.45, 10.76], [-9.78, 6.43, 11.66], [-7.34, 3.2, 11.66], [-9.78, 8.89, 12.18], [-7.34, 0.74, 12.18], [-7.34, 5.56, 12.68], [-4.89, 4.08, 12.68], [-7.34, 8.02, 13.23], [-4.89, 1.61, 13.23], [-7.34, 2.66, 14.1], [-4.89, 6.97, 14.1], [-8.56, 0.0, 14.84], [-6.12, 0.0, 14.84], [-8.56, 4.82, 14.84], [-6.12, 4.82, 14.84], [-7.33, 6.98, 15.59], [-9.78, 2.66, 15.52], [-7.34, 1.58, 16.48], [-9.77, 8.01, 16.44], [-7.32, 4.05, 16.99], [-0.0, 5.56, 16.97], [-4.91, 0.78, 17.53], [-7.34, 8.85, 17.56], [-4.91, 3.27, 18.01], [-7.27, 6.35, 18.03], [-4.87, 7.46, 19.01], [-7.32, 2.16, 18.96], [-6.12, 4.76, 19.83], [-8.57, 4.69, 19.51], [-6.08, 9.59, 19.74], [-8.54, 0.04, 19.79], [-0.13, 2.21, 20.2], [-7.5, 7.36, 20.28], [-1.69, 4.65, 33.46], [-9.77, 3.08, 33.53], [-9.54, 5.65, 32.89], [-1.91, 2.15, 32.64], [-0.33, 3.93, 31.36], [-0.11, 1.58, 31.37], [-2.32, 2.91, 30.55], [-8.02, 2.56, 30.47], [-1.72, 4.65, 29.21], [-9.77, 3.15, 29.17], [-9.53, 5.67, 28.36], [-1.88, 2.16, 28.31], [-0.33, 3.93, 27.02], [-0.11, 1.58, 26.97], [-2.29, 2.91, 26.16], [-8.01, 2.56, 26.08], [-1.71, 4.65, 24.81], [-9.78, 3.17, 24.71], [-9.57, 5.66, 23.89], [-1.87, 2.16, 23.87], [-0.42, 3.96, 22.45], [-0.13, 1.62, 22.57], [-2.41, 2.96, 21.51], [-7.88, 2.67, 21.66], [-7.56, 6.58, 33.46], [-5.86, 5.01, 33.53], [-5.63, 7.58, 32.89], [-7.78, 4.07, 32.64], [-6.2, 5.85, 31.36], [-5.98, 3.5, 31.37], [-8.19, 4.84, 30.55], [-4.1, 4.49, 30.47], [-7.6, 6.57, 29.21], [-5.86, 5.07, 29.17], [-5.62, 7.6, 28.36], [-7.75, 4.09, 28.31], [-6.2, 5.86, 27.02], [-5.98, 3.51, 26.97], [-8.19, 4.83, 26.15], [-4.07, 4.48, 26.1], [-7.59, 6.57, 24.83], [-5.84, 5.06, 24.77], [-5.56, 7.6, 23.98], [-7.77, 4.1, 23.92], [-6.19, 5.9, 22.65], [-6.01, 3.51, 22.56], [-8.08, 4.98, 21.86], [-4.17, 4.42, 21.84], [-9.52, 0.8, 33.46], [-7.81, 8.86, 33.53], [-7.59, 1.8, 32.89], [-9.74, 7.93, 32.64], [-8.15, 0.07, 31.36], [-7.94, 7.36, 31.37], [-0.36, 8.69, 30.55], [-6.06, 8.34, 30.47], [-9.55, 0.79, 29.21], [-7.82, 8.93, 29.17], [-7.57, 1.82, 28.36], [-9.71, 7.94, 28.31], [-8.16, 0.08, 27.02], [-7.94, 7.36, 26.97], [-0.35, 8.69, 26.15], [-6.04, 8.34, 26.1], [-9.54, 0.81, 24.78], [-7.82, 8.95, 24.76], [-7.59, 1.81, 23.91], [-9.74, 7.95, 23.89], [-8.28, 0.04, 22.4], [-7.95, 7.37, 22.69], [-0.39, 8.61, 21.68], [-5.99, 8.43, 21.84], [-5.6, 2.72, 33.46], [-3.9, 1.16, 33.53], [-3.67, 3.72, 32.89], [-5.83, 0.22, 32.64], [-4.24, 2.0, 31.36], [-4.03, 9.28, 31.37], [-6.23, 0.99, 30.55], [-2.15, 0.63, 30.47], [-5.64, 2.72, 29.21], [-3.9, 1.22, 29.17], [-3.66, 3.75, 28.36], [-5.79, 0.24, 28.31], [-4.24, 2.0, 27.02], [-4.02, 9.29, 26.97], [-6.23, 0.98, 26.18], [-2.11, 0.63, 26.1], [-5.65, 2.71, 24.84], [-3.89, 1.2, 24.81], [-3.62, 3.75, 23.98], [-5.82, 0.25, 23.96], [-4.23, 2.01, 22.74], [-4.03, 9.27, 22.57], [-6.24, 1.05, 21.91], [-2.23, 0.59, 21.52], [-3.65, 8.51, 33.46], [-1.94, 6.94, 33.53], [-1.72, 9.5, 32.89], [-3.87, 6.0, 32.64], [-2.28, 7.78, 31.36], [-2.07, 5.43, 31.37], [-4.28, 6.77, 30.55], [-0.19, 6.41, 30.47], [-3.68, 8.5, 29.21], [-1.95, 7.0, 29.17], [-1.7, 9.53, 28.36], [-3.84, 6.02, 28.31], [-2.29, 7.78, 27.02], [-2.07, 5.43, 26.97], [-4.26, 6.75, 26.16], [-0.17, 6.41, 26.09], [-3.66, 8.49, 24.85], [-1.95, 6.97, 24.77], [-1.71, 9.54, 23.93], [-3.82, 6.0, 23.87], [-2.33, 7.79, 22.66], [-2.14, 5.47, 22.2], [-4.4, 6.73, 21.56], [-0.07, 6.38, 21.56]], "largest_force_eV_per_A": 0.026}, "run_times": ["structure search with the learned potential PET-MAD and D3 (216 atoms): 278 s on 16 vCPUs (Intel Xeon).", "r²SCAN+rVV10 relaxation of a slab in our DFT code, 7 runs (96 to 216 atoms): 115 to 474 s each on 16 vCPUs (AMD EPYC, Intel Xeon).", "r²SCAN+rVV10 single point of a slab in our DFT code, 3 runs (216 atoms): 277 to 413 s each on 60 vCPUs (AMD EPYC, Intel Xeon).", "r²SCAN+rVV10 single point of a slab in our DFT code, 4 runs (96 to 120 atoms): 61 to 187 s each on 16 vCPUs (AMD EPYC, Intel Xeon)."]}